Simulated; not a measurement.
{"formula": "Y3Mg9Ag2", "space_group": "Immm", "property": "orbital make-up of the electronic states", "method": {"name": "r²SCAN, with Löwdin's projections of the states", "program": "our DFT code", "known_error": "In our tests on 61 crystals, our DFT code and VASP agreed within 0.05 eV on a centre and 1 point on a share nine times in ten, but another choice of orbitals often changes a share by 10 to 60% of itself, and typically moves a centre by 0.1 eV, or by 0.3 for an early metal's d and 0.7 for a metal's p."}, "notes": ["Our DFT code projects the states on free atoms' orbitals, made orthogonal by Löwdin's method, and our own script averages over energy, so counts and shares are approximate.", "A shell's centre is the mean energy of the middle 80% of its filled states, over all its element's atoms, and its marks are the means around their 10% and 90% points. Its count includes its share of the bonds, so a formally empty shell has one too.", "Energies are from the Fermi level, and states are counted down to −12 eV, or −17 for Y 4d. A shell may have gaps between its marks, so its centre is a mean and needn't be a level. Weight in a distant band can pull a mark far out, and the centre too.", "Densities of states are of both spins, and are converged to about 5%, except beside narrow peaks and in dips. Those at the Fermi level are averaged over about 0.1 eV, so beside a steep edge they take in its tail.", "The d shell of Y is wide enough to take in part of the neighbours' states, so its weight in the filled states and at the Fermi level can be too high."], "caution": "Some of these results are doubtful; see the notes after them.", "structure": {"cell": {"a": 4.903, "b": 11.078, "c": 12.292}, "sites": [["Y", "2a", 0, 0, 0], ["Y", "4i", 0, 0, 0.2913], ["Mg", "2d", 0.5, 0, 0.5], ["Mg", "8l", 0, 0.2749, 0.1351], ["Mg", "8l", 0, 0.3675, 0.3665], ["Ag", "4h", 0, 0.1569, 0.5]], "relaxed_in": "r²SCAN", "starting_structure": "a calculated one from the Alexandria database"}, "values": {"filled_shells": {"Y 4d": {"electrons_per_atom": 2.6, "centre_eV": -1.17, "lower_mark_eV": -3.6, "upper_mark_eV": -0.1}, "Ag 4d": {"electrons_per_atom": 9.8, "centre_eV": -5.22, "lower_mark_eV": -5.4, "upper_mark_eV": -4.8}}, "states_at_the_fermi_level_per_eV_per_atom": 0.65, "mean_states_per_eV_per_atom_in_ranges_from_the_fermi_level": {"−1.5 to 0 eV": 0.57, "−0.3 to 0 eV": 0.8, "0 to 0.3 eV": 0.56, "0 to 1.5 eV": 0.52}, "shares_at_the_fermi_level_percent": {"Y 4d": 53, "Ag 4d": 1, "the rest": 46}, "states_at_the_fermi_level_per_eV_per_atom_of_its_element": {"Y 4d": 1.61, "Ag 4d": 0.037}}, "ground_state": {"method": "r²SCAN", "program": "our DFT code", "energy_above_hull_meV_per_atom": 65, "magnetic_order": "none"}, "notes_on_the_results": {"notes": ["Within 1.5 eV of the Fermi level the density of states, per eV and atom and averaged over about 0.1 eV, is highest (0.84) at −0.15 eV. It stays above half of that from −1.23 to +1.48 eV. Within 1.5 eV of the Fermi level it is lowest (0.37) at −1.40 eV.", "The rest of the states lies in shells that aren't named, such as most elements' outer s, or in no orbital, as between the atoms. At the Fermi level it is so large that the named shells are a poor description. Most metals' empty p shells aren't projected on, so their neighbours' counts and shares take in part of that weight."]}, "run_times": {"this_property": ["Our DFT code, r²SCAN single point with density of states (14 atoms, 8×8×8 k-mesh, 15×15×15 k-mesh for the density of states): 1.8 min on 16 vCPUs (Intel Xeon)."]}}